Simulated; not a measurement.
{"formula": "BaGeF6", "space_group": "R-3m", "property": "point defect", "of": {"defect": "F vacancy"}, "method": {"name": "DD-RSH-CAM supercell at one k-point, with the atoms held where r²SCAN left them after a search in PBEsol, and corrected for its size", "program": "VASP 6.6.1, with our DFT code for the band gap and the permittivities, and pydefect 0.10.1 for the correction", "known_error": "Seven anion vacancies' levels were 0.2 eV from measured ones on average."}, "notes": ["Charges from +1 to −1 were calculated, in a supercell of 64 atoms whose images lie 9.7 Å apart. There, at one mean-value k-point, away from Γ, VASP relaxed five defect structures with PBEsol, and then, with r²SCAN, the best at each charge that the defect held. A relaxation stops, often at its first step in the second functional, once it is predicted to gain under 4 meV more in the first or 8 meV in the second, and that gain is counted. One that runs out of steps may have up to 50 meV left. The size correction (after Kumagai and Oba) uses a static permittivity of 7.4 to 7.7 by axis.", "The remaining notes are on the crystal's structure and ground state.", "The gap of a halide in r²SCAN is typically 25 to 35% too narrow, by our tests."], "caution": "Some of these results are doubtful; see the notes after them.", "structure": {"cell": {"a": 7.341, "c": 7.107}, "sites": [["Ba", "3a", 0, 0, 0], ["Ge", "3b", 0, 0, 0.5], ["F", "18h", 0.1137, 0.8863, 0.6515]], "relaxed_in": "r²SCAN", "starting_structure": "a measured one from the Crystallography Open Database"}, "values": {"host_band_gap_eV": 12.89, "stable_charges": [1, 0, -1], "transition_levels": [{"charges": "+1/0", "above_valence_band_eV": 8.74, "below_conduction_band_eV": 4.15}, {"charges": "0/-1", "above_valence_band_eV": 8.96, "below_conduction_band_eV": 3.93}]}, "ground_state": {"method": "r²SCAN", "program": "our DFT code", "energy_above_hull_meV_per_atom": 0, "magnetic_order": "none"}, "notes_on_the_results": {"notes": ["VASP then ran DD-RSH-CAM on three of the defect's structures and on the perfect cell, with the atoms held. Those are the states that were stable in r²SCAN or might become so, and the hybrid hasn't tested any other charge. The valence-band top is the perfect cell's highest level, moved by r²SCAN's step from its k-point to the true top, and the gap of 12.9 eV is DD-RSH-CAM's by our DFT code. DD-RSH-CAM's share of exact exchange falls from 100% at short range to 44% at long range, which is the inverse of the crystal's electronic permittivity, and is half way between at 0.3 Å.", "As the Fermi level rises through the gap, the defect's charge goes from +1 to 0, then −1. (+1/0) lies 8.74 eV above the valence-band top and 4.15 eV below the conduction-band bottom. (0/−1) lies 8.96 eV above the valence-band top and 3.93 eV below the conduction-band bottom.", "Counting from the valence-band top, the study from r²SCAN's energies, in HSE06's gap of 8.6 eV, has (+1/0) at 5.37 eV; (0/−1) at 5.69 eV. That puts (+1/0) 3.20 eV and (0/−1) 2.88 eV below HSE06's conduction-band bottom.", "At a charge of +1, its nearest Ge (at first 1.80 Å away) moves about 0.2 Å outwards. At a charge of 0, with one unpaired electron and 53% of the atoms' spin on one Ge, its nearest Ge (at first 1.80 Å away) moves about 0.1 Å inwards. At a charge of −1, its nearest Ge (at first 1.80 Å away) moves about 0.3 Å inwards.", "At a charge of −1, DD-RSH-CAM leaves a force of 1.4 eV/Å, net of any in the perfect cell, on an atom, so that state might gain up to some tenths of an eV by relaxing.", "The charge 0 is stable by only 0.11 eV, which is within this method's error, so it may not be stable at all. In our tests on seven alkali halides, DD-RSH-CAM's gap was within 0.45 eV of the measured one in five, and 0.8 and 1.3 eV too wide in the two fluorides. So this gap may be too wide, and levels may lie nearer one edge or both than is given."]}, "run_times": {"this_property": ["Our DFT code, r²SCAN DFPT permittivity and Born charges with their ground state (8 atoms, 100 k-points, further k-points of its own for the field's response): 12 s on 4 vCPUs (AMD EPYC).", "Our DFT code, RPA@r²SCAN dielectric matrix at one q-point with its ground state (8 atoms, 2×2×2 k-mesh, 992 empty bands, 150 eV screening cutoff): 9 s on 16 vCPUs (AMD EPYC).", "Our DFT code, DD-RSH-CAM single point (8 atoms, 54 k-points): 17 s on 16 vCPUs (AMD EPYC).", "Our DFT code, r²SCAN single point (8 atoms, 100 k-points): 8 s on 4 vCPUs (AMD EPYC).", "Our DFT code, HSE06 single point (8 atoms, 54 k-points): 12 s on 16 vCPUs (AMD EPYC).", "Our DFT code, r²SCAN single point with band energies (8 atoms, 160 k-points, bands at 4 k-points): 9 s on 4 vCPUs (AMD EPYC).", "Our DFT code, r²SCAN DFPT Γ-point phonons, permittivity and Born charges with their ground state (8 atoms, 100 k-points, further k-points of its own for the field's response): 12 s on 16 vCPUs (AMD EPYC).", "pydefect, finite-size charge corrections, 6 runs: 2 to 3 s each on 4 vCPUs (AMD EPYC), summing to 14 s.", "Its runs, timed or not, include those on the perfect crystal, and the semilocal search for the defect's structures."]}}